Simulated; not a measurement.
{"material": "amorphous Ge₃₆Se₃₆Te₂₈", "family": "infrared chalcogenide glasses", "design": {"base": "Te", "second": "Ge", "second_percent": 36, "third": "Se", "third_percent": 36, "fourth": null, "fourth_percent": 0}, "nominal_atomic_percent": {"Ge": 36.0, "Se": 36.0, "Te": 28.0}, "method": "One cell of this glass, which learned potentials quenched from the melt and DFT then relaxed. One cell's values scatter about the glass's. The melts were cooled under a load, which was chosen to bring six trial glasses near their measured densities. So fast a quench leaves more disorder than a real glass has, and the composition may really crystallise or unmix. VASP then calculated the cells in r²SCAN+rVV10 at one k-point, without spin. A cell counts as relaxed if no force is over 0.15 eV/Å. A learned potential proposes how the ions follow a strain or a field, and directions in which it slides are pinned. That can leave one cell's modulus a fifth too high. The moduli are Voigt's averages, an upper bound. Neighbours are counted within 0.4 Å of the sum of their covalent radii but not across four-membered rings, and their means are over the atoms. The mean bond length averages each kind of bond's median. The formation energy is from the elements' crystals and molecules, whose runs had their own cutoff and k-meshes, with no correction. The electrons' responses are plain r²SCAN's. The spectrum is of independent electrons on a finer mesh, with the empty bands raised by HSE06's shift. Tauc's line is fitted where α is 100,000 to 400,000 per cm. The index is at 1550 nm, from that spectrum alone. The index leaves out the defects' absorption, below the Tauc gap or under 0.25 eV in r²SCAN. A nearly gapless cell's index can be a fifth from the others'.", "check_against_measurements": {"summary": "Against measurements on chalcogenide films and glasses, this method's mean error, and its root-mean-square error in a change, were: density 3% low and 4% (32 cases, and 1 with no value); Young's modulus 14% low and 20% (32 cases); index 7% high and 11% (18 cases); dielectric constant κ 4% high and 24% (8 cases, and 2 with no value); Tauc gap 22% low and 29% (27 cases). Over amorphous materials of all sorts, they were 1% high and 2% for 50 bond lengths, and 1% high and 13% for 53 coordination numbers. Between like materials the Tauc gap did no better than predicting no change. There were too few cases to judge dielectric constant κ. No formation energy or thermal conductivity was compared.", "properties": {"density": {"bar": "met", "least_change_taken_as_resolved": "10%"}, "Young's modulus": {"bar": "missed, with an error in a change of 20%, against a bar of 13% and 44% for predicting no change", "least_change_taken_as_resolved": "22%"}, "refractive index": {"bar": "missed, with an error in a change of 11%, against a bar of 3.5% and 22% for predicting no change", "least_change_taken_as_resolved": "13%"}, "mean bond length": {"bar": "missed, with an error in a change of 2.7% among films, against a bar of 2% and 22% for predicting no change", "least_change_taken_as_resolved": "4%"}, "mean coordination number": {"bar": "missed, with an error in a change of 13% (15% among films), against a bar of 10% and 69% for predicting no change", "least_change_taken_as_resolved": "17%"}}, "failed": {"Tauc gap, between like materials": "an error in a change of 29%, against a bar of 9% and 24% for predicting no change"}}, "atoms_in_the_cell": {"Ge": 36, "Se": 36, "Te": 28}, "density_g_per_cm3": 4.885, "youngs_modulus_gpa": 21.98, "mean_coordination": 2.76, "mean_bond_length_angstrom": 2.511, "formation_energy_ev_per_atom": -0.087, "bulk_modulus_gpa": 18.25, "shear_modulus_gpa": 8.459, "failures": [], "structure_from_the_learned_potential": {"cubic_cell_side_angstrom": 14.502, "positions_angstrom": {"Ge": [[7.301, 11.864, 7.662], [13.561, 1.184, 2.66], [3.043, 8.235, 13.398], [10.23, 9.358, 12.002], [0.208, 8.259, 3.296], [13.565, 0.302, 6.444], [2.017, 0.566, 8.498], [14.129, 6.819, 0.089], [3.5, 0.233, 14.274], [12.737, 9.241, 2.014], [6.551, 12.118, 13.474], [8.087, 12.402, 11.525], [10.265, 13.046, 8.976], [0.267, 10.799, 13.897], [2.617, 1.815, 2.845], [6.654, 6.83, 0.717], [6.283, 10.159, 2.379], [4.159, 5.615, 11.724], [3.835, 6.56, 6.18], [10.141, 0.838, 11.497], [8.228, 14.304, 5.435], [8.616, 4.813, 3.086], [5.84, 13.956, 3.224], [11.876, 8.673, 9.36], [5.655, 9.002, 9.99], [13.423, 10.777, 7.022], [1.792, 13.431, 1.05], [3.076, 3.81, 8.762], [2.785, 12.723, 11.489], [1.543, 7.818, 6.349], [13.879, 3.098, 8.657], [8.136, 5.677, 6.414], [5.765, 8.327, 6.349], [9.386, 8.233, 3.923], [12.224, 4.064, 12.266], [8.891, 3.285, 13.98]], "Se": [[1.335, 6.857, 1.742], [4.068, 1.718, 8.347], [12.302, 4.57, 9.829], [0.342, 1.402, 10.019], [14.161, 14.474, 0.676], [3.522, 5.835, 13.968], [10.294, 5.106, 13.272], [9.682, 12.779, 6.544], [12.214, 10.491, 10.775], [10.123, 13.176, 12.495], [0.559, 2.839, 3.49], [2.771, 3.821, 11.108], [12.648, 14.095, 4.344], [7.708, 10.603, 0.471], [4.717, 11.761, 2.971], [14.012, 7.063, 5.245], [4.72, 5.352, 8.071], [12.533, 2.408, 6.81], [12.7, 11.094, 0.504], [0.484, 12.547, 12.285], [2.021, 11.047, 0.977], [8.42, 10.319, 10.519], [2.394, 13.981, 3.269], [6.728, 5.592, 4.528], [11.411, 9.538, 7.137], [1.395, 0.595, 6.228], [3.025, 2.395, 0.552], [8.257, 13.399, 3.24], [3.455, 0.445, 11.924], [7.505, 7.514, 7.832], [8.868, 7.156, 1.81], [10.576, 0.98, 9.196], [11.981, 7.234, 0.961], [1.107, 4.323, 7.549], [10.217, 7.4, 10.377], [4.806, 10.006, 7.841]], "Te": [[7.028, 7.884, 12.836], [7.905, 2.091, 11.891], [2.655, 12.601, 8.91], [6.758, 5.508, 11.474], [6.048, 14.34, 0.319], [0.249, 8.493, 12.667], [0.809, 9.442, 8.398], [10.447, 6.32, 5.347], [5.84, 13.795, 6.293], [4.821, 8.044, 2.092], [14.483, 4.554, 13.45], [14.452, 11.59, 4.728], [13.1, 13.011, 8.385], [12.301, 1.553, 12.711], [13.907, 7.043, 9.127], [6.785, 4.186, 0.901], [11.77, 3.014, 2.181], [6.981, 13.755, 9.653], [9.107, 2.271, 5.204], [9.604, 1.543, 1.354], [2.113, 9.675, 4.49], [8.493, 3.417, 7.663], [10.923, 10.264, 3.515], [3.214, 7.763, 10.61], [3.102, 5.083, 4.159], [4.541, 2.684, 4.316], [7.523, 9.898, 4.756], [4.532, 10.879, 12.238]]}}, "structure_relaxed_by_dft": {"cubic_cell_side_angstrom": 14.533, "positions_angstrom": {"Ge": [[7.337, 11.89, 8.037], [13.654, 1.427, 2.733], [3.347, 8.347, 13.464], [10.186, 9.255, 12.183], [0.281, 8.378, 3.116], [13.457, 0.287, 6.424], [1.964, 0.617, 8.527], [14.195, 6.845, 14.483], [3.48, 0.333, 14.439], [12.828, 9.321, 1.877], [6.393, 12.067, 13.783], [7.847, 12.313, 11.783], [10.234, 12.7, 8.606], [0.32, 10.964, 13.988], [2.623, 1.998, 3.032], [5.788, 6.448, 0.631], [6.065, 10.135, 2.657], [4.259, 5.677, 11.523], [3.77, 6.902, 6.452], [10.027, 0.639, 11.312], [8.504, 14.192, 5.322], [8.689, 4.945, 2.817], [5.945, 14.093, 3.283], [11.899, 8.63, 9.513], [6.272, 8.509, 9.796], [13.408, 10.76, 7.139], [1.756, 13.623, 1.191], [3.107, 3.9, 8.599], [2.72, 12.936, 11.617], [1.144, 7.681, 6.351], [13.914, 3.121, 8.661], [8.248, 5.521, 6.228], [6.051, 8.346, 6.242], [9.537, 8.133, 3.773], [12.229, 3.964, 12.191], [8.977, 3.128, 13.928]], "Se": [[1.284, 6.731, 1.67], [4.028, 1.731, 8.312], [12.316, 4.576, 9.818], [0.325, 1.452, 10.078], [14.247, 0.226, 0.716], [3.64, 5.754, 13.843], [10.341, 5.007, 13.238], [10.236, 12.82, 6.107], [12.153, 10.403, 11.013], [9.98, 13.088, 12.507], [0.583, 3.093, 3.595], [2.694, 4.025, 10.93], [12.624, 14.36, 4.22], [7.384, 10.365, 0.622], [4.718, 11.932, 3.221], [13.693, 7.266, 4.861], [4.87, 5.352, 8.033], [12.472, 2.395, 6.908], [12.707, 11.195, 0.392], [0.443, 12.73, 12.395], [1.939, 11.236, 1.174], [8.254, 10.24, 10.715], [2.419, 14.178, 3.391], [6.795, 5.583, 4.388], [11.391, 9.492, 7.319], [1.278, 0.545, 6.284], [3.075, 2.505, 0.723], [8.299, 13.349, 3.101], [3.359, 0.632, 12.096], [7.822, 7.408, 7.672], [8.794, 7.258, 1.732], [10.232, 0.654, 8.99], [12.031, 7.365, 0.714], [1.084, 4.274, 7.394], [10.251, 7.325, 10.535], [5.353, 10.095, 7.936]], "Te": [[6.981, 7.691, 13.092], [7.918, 2.029, 11.819], [2.662, 12.712, 9.028], [6.849, 5.553, 11.333], [6.047, 14.43, 0.392], [0.597, 8.66, 12.722], [0.805, 9.553, 8.528], [10.567, 6.22, 5.268], [6.211, 13.893, 6.454], [4.457, 8.107, 2.725], [14.479, 4.53, 13.397], [14.403, 11.4, 4.899], [13.053, 13.036, 8.456], [12.204, 1.421, 12.541], [14.035, 7.133, 9.198], [6.908, 3.966, 0.825], [11.898, 3.2, 1.99], [6.543, 13.609, 9.995], [9.164, 2.183, 5.014], [9.841, 1.513, 1.333], [2.259, 9.53, 4.455], [8.535, 3.274, 7.499], [11.066, 10.192, 3.535], [3.525, 8.027, 10.666], [3.09, 5.328, 4.394], [4.591, 3.004, 4.394], [7.75, 9.914, 4.753], [4.346, 11.088, 12.437]]}}, "run_times": ["melt and quench on a learned NEP in LAMMPS, and an anneal on PET-MAD-S 1.6, 6 runs (100 atoms): 686 to 739 s each on 4 vCPUs (Intel Xeon).", "r²SCAN+rVV10 relaxation in VASP, 6 runs (100 atoms): 507 to 1,423 s each on 16 vCPUs (AMD EPYC, Intel Xeon).", "r²SCAN response to a field in VASP, 4 runs (100 atoms): 1,499 to 2,865 s each on 16 vCPUs (AMD EPYC, Intel Xeon).", "r²SCAN+rVV10 force constants in VASP, 4 runs (100 atoms): 507 to 1,142 s each on 16 vCPUs (AMD EPYC, Intel Xeon).", "r²SCAN+rVV10 elastic constants in VASP, 6 runs (100 atoms): 715 to 1,315 s each on 16 vCPUs (AMD EPYC, Intel Xeon).", "HSE06 levels in VASP, 4 runs (100 atoms): 202 to 286 s each on 16 vCPUs (AMD EPYC, Intel Xeon).", "r²SCAN optical spectrum in VASP, 4 runs (100 atoms): 506 to 719 s each on 16 vCPUs (AMD EPYC)."]}